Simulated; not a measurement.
{"formula": "Nb2VSe6", "space_group": "P-1", "property": "Bader charges", "method": {"name": "r²SCAN+rVV10, with Bader's analysis of the density", "program": "our DFT code", "known_error": "In our tests on over 100 crystals, our DFT code's and VASP's mean charges of an element differed by 0.01 e in the median, and by about 0.3 e at most, in perchlorates, where our DFT code's match a calculation with all the electrons."}, "notes": ["A Bader charge is not an oxidation state: in a salt it's usually smaller, and in an alloy it also counts how the atoms share the space.", "Our own script averages the atoms' charges, and gives any maximum of the density on a bond between two like atoms of a non-metal or metalloid to those atoms.", "Electrons between the atoms, as in an electride, count as an atom's unless the density has a maximum there.", "The remaining notes are on the crystal's structure and ground state.", "Without a U, r²SCAN+rVV10 can turn an insulating sulfide or selenide with moments into a metal, as r²SCAN did GaV₄S₈ in our tests, though most such metals had no gap in HSE06 either.", "r²SCAN+rVV10 can give a metal moments that are too large, or that the real one lacks, and can choose the wrong order."], "caution": "The crystal's structure or ground state is in some doubt; see the notes after the results.", "values": {"mean_charges_e": {"Nb": 1.7, "V": 1.29, "Se": -0.78}, "mean_basin_volumes_Å3": {"Nb": 13.2, "V": 10.5, "Se": 28.0}}, "structure": {"cell": {"a": 3.514, "b": 7.555, "c": 8.337, "alpha": 71.64, "beta": 78.08, "gamma": 89.8}, "sites": [["Nb", "2i", 0.3848, 0.685, 0.3005], ["V", "1a", 0, 0, 0], ["Se", "2i", 0.1598, 0.0766, 0.6713], ["Se", "2i", 0.1678, 0.5801, 0.6579], ["Se", "2i", 0.4892, 0.2459, 0.014]], "relaxed_in": "r²SCAN+rVV10", "starting_structure": "a calculated one from the Alexandria database"}, "ground_state": {"method": "r²SCAN+rVV10", "program": "our DFT code", "energy_above_hull_meV_per_atom": 32, "magnetic_order": "antiferromagnetic"}, "notes_on_the_results": {"notes": ["The remaining notes are on the crystal's structure and ground state.", "The crystal's relaxation began in space group C2/m with 9 atoms in the primitive cell, and didn't keep that symmetry.", "Against the structure on which the magnetic orders were first compared, the lowest one's relaxation strains the crystal by up to 1.8% and shifts atoms by up to 0.18 Å."]}, "run_times": {"this_property": ["Our DFT code, r²SCAN+rVV10 single point with Bader charges (18 atoms, 320 k-points, spin-polarised): 2.8 min on 16 vCPUs (AMD EPYC)."]}}